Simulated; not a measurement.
{"formula": "PuCoGeH2", "space_group": "Cmcm", "property": "magnetic ground state among collinear orders", "method": {"name": "r²SCAN", "program": "dft", "known_error": "On compounds of Ce, Yb and the actinides in our tests, it told rightly whether a magnet has a net moment or is an antiferromagnet in 29 of 41, and gave moments to 30 of 43 that have no magnetic order."}, "notes": ["The moments are spins alone, and a site's is that within a sphere whose radius is about 0.4 of its atom's shortest bond.", "The values with spin–orbit coupling rest on a further run, with no atom moved and the spins started along c. All the others leave it out. A small change in an actinide's spin doesn't show that the coupling matters little.", "The polarisation is averaged over about 0.1 eV.", "Moments that are too large can reverse the polarisation's sign, as they do in iron.", "A partly filled 5f shell has several states in r²SCAN, and a calculation can end in one that is up to 0.1 eV per atom above the lowest, with another gap and another ranking of the magnetic orders. In our tests, r²SCAN's volumes for metals with moments on plutonium ran from 6% too small to 10% too large.", "The moments on plutonium are the spins alone, without the orbital moment, which opposes the spin and is usually as large or larger. The real moments on plutonium, and their order, may be quite different, and in many such metals they vanish. With five 5f electrons plutonium's real moment is about 1 μB at most, and with six it is zero, so a larger spin here doesn't mean a larger real moment.", "In our tests r²SCAN made most magnetic metals' net moments too large, a few by over half. A weak moment can be several times too large, and even a large one may not be real.", "DFT can miss strong correlation in the 5f bands of plutonium, so the real states at the Fermi level may be quite different."], "caution": "Some of these results are doubtful; see the notes after them.", "values": {"magnetic_order": "ferromagnetic", "kind_of_order_is_decided_in_this_method": true, "net_moment_μB_per_formula_unit": 5.96, "magnetisation_T": 1.19, "site_moments_μB": {"Pu": 4.23, "Co": 0.92, "Ge": -0.1}, "spin_polarisation_at_fermi_level_percent": 30, "with_spin_orbit": {"sizes_of_spin_moments_μB": {"Pu": 4.02, "Co": 0.94}, "net_spin_moment_μB_per_formula_unit": 5.77}, "without_it_on_the_same_k_points": {"sizes_of_spin_moments_μB": {"Pu": 4.24, "Co": 0.94}, "net_spin_moment_μB_per_formula_unit": 5.99}, "list_of_orders": [{"order": "parallel spins", "energy_meV_per_magnetic_atom": 0}, {"order": "spins opposed in half of the Pu–Pu pairs at 3.57 Å, all at 5.29 Å and none at 6.75 Å", "energy_meV_per_magnetic_atom": 9.5}, {"order": "spins opposed in half of the Pu–Pu pairs at 3.57 Å, none at 5.29 Å and none at 6.75 Å", "energy_meV_per_magnetic_atom": 17.5}, {"order": "spins opposed in all of the Pu–Pu pairs at 3.57 Å, none at 5.29 Å and none at 6.75 Å", "energy_meV_per_magnetic_atom": 31}]}, "structure": {"cell": {"a": 3.828, "b": 10.517, "c": 5.787}, "sites": [["Pu", "4c", 0, 0.2897, 0.25], ["Co", "4a", 0, 0, 0], ["Ge", "4c", 0, 0.57, 0.25], ["H", "8f", 0, 0.152, 0.5562]], "relaxed_in": "r²SCAN", "starting_structure": "a calculated one from the Alexandria database"}, "ground_state": {"method": "r²SCAN", "program": "dft", "energy_above_hull_meV_per_atom": 13}, "notes_on_the_results": {"notes": ["By their coarse meshes of k-points, the list's energies can be several meV off.", "This is the lowest state found from 12 collinear starts. The list's distances and energies, per Pu or Co atom, are from rougher runs with fewer k-points, on the structure relaxed from parallel spins. With the two compared states relaxed and with the full k-points, the best other state lies 6.4 meV per Pu or Co atom higher. The list leaves out further states, from +58 up."]}}